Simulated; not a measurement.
{"formula": "IrPtGa2", "space_group": "P4/mmm", "property": "plasma frequency and Fermi velocity", "method": {"name": "r²SCAN", "program": "The DFT code and BoltzTraP2 26.3.1", "known_error": "In our tests on 28 metals, its plasma frequencies missed the measured ones by 13% in the median and were mostly too high, most of all in the magnets Fe and FeSn, at 1.7 and 2.6 times the measured."}, "notes": ["BoltzTraP2 interpolated the bands from 315 irreducible k-points. The sums over the Fermi surface are at 300 K, without spin–orbit coupling. The plasma frequency is Drude's, unscreened. All electrons are taken to have one mean free path λ, which isn't calculated. Correlations that make electrons heavier are left out."], "values": {"plasma_frequency_eV": 6.5, "rms_fermi_velocity_1e5_m_per_s": 9.72, "resistivity_times_mean_free_path_1e-16_ohm_m2": 12.0, "lowest_plasma_frequency_eV": 5.49, "highest_plasma_frequency_eV": 8.15, "resistivity_times_mean_free_path_along_best_axis_1e-16_ohm_m2": 8.27, "resistivity_times_mean_free_path_along_worst_axis_1e-16_ohm_m2": 15.6}, "structure": {"cell": {"a": 2.878, "c": 6.941}, "sites": [["Ir", "1a", 0, 0, 0], ["Pt", "1b", 0, 0, 0.5], ["Ga", "2h", 0.5, 0.5, 0.2388]], "relaxed_in": "r²SCAN", "starting_structure": "a calculated one from the Alexandria database"}, "ground_state": {"method": "r²SCAN", "program": "dft", "energy_above_hull_meV_per_atom": 89, "magnetic_order": "none"}, "notes_on_the_results": {"notes": ["The plasma frequency is 5.49 eV in the ab plane and 8.15 along c, with a root mean square of 6.50. On their own k-mesh, these sums have 0.25 states per eV and atom at the Fermi level.", "The resistivity times λ is 15.6 × 10⁻¹⁶ Ω m² in the ab plane and 8.27 along c, with a harmonic mean of 12.0."]}, "run_times": {"this_property": ["r²SCAN single point with band energies, 3 runs (4 atoms, 768 k-points): from 14 s (bands at 320 k-points) to 17 s (bands at 315 k-points) on 4 vCPUs, summing to 46 s.", "BoltzTraP2, band interpolation and Boltzmann transport, 2 runs (4 atoms, 5 bands): 14 s (135 irreducible k-points) and 16 s (315 irreducible k-points) on 4 vCPUs (AMD EPYC).", "Together these used 5.1 vCPU-minutes."]}}